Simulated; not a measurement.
{"formula": "BaCa6V4O17", "space_group": "R-3m", "property": "electric field gradients and quadrupole couplings", "method": {"name": "r²SCAN", "program": "dft", "known_error": "In our tests on 74 crystals, 83 quadrupole couplings of various elements lay typically 10% from the measured ones, and within 25% four times in five, though small ones can be far off."}, "notes": ["The gradients are for atoms at rest. Vzz is the tensor's principal value of largest size. A coupling is the size of eQVzz/h, for the isotope's tabulated quadrupole moment Q (Stone, IAEA, INDC(NDS)-0833, 2021). A site's number counts its element's sites in the structure's order.", "The remaining notes are on the crystal's structure and ground state.", "In our tests on thirteen oxides of pentavalent V, the gap in r²SCAN was from 13% narrower than the measured one to 30% wider, and more often wider."], "values": {"sites": {"Ba": {"Vzz_1e21_V_per_m2": 14.5, "asymmetry": 0.0, "isotope": "137Ba", "quadrupole_coupling_size_MHz": 82.6, "highest_NQR_line_MHz": 41.3}, "Ca": {"Vzz_1e21_V_per_m2": 3.19, "asymmetry": 0.22, "isotope": "43Ca", "quadrupole_coupling_size_MHz": 3.14, "highest_NQR_line_MHz": 0.67}, "V1": {"Vzz_1e21_V_per_m2": 1.67, "asymmetry": 0.0, "Vzz_axis": "along c (towards a neighbouring O)", "isotope": "51V", "quadrupole_coupling_size_MHz": 2.1, "highest_NQR_line_MHz": 0.449}, "V2": {"Vzz_1e21_V_per_m2": -1.89, "asymmetry": 0.0, "Vzz_axis": "along c (towards a neighbouring O)", "isotope": "51V", "quadrupole_coupling_size_MHz": 2.38, "highest_NQR_line_MHz": 0.509}, "O1": {"Vzz_1e21_V_per_m2": 0.74, "asymmetry": 0.0, "isotope": "17O", "quadrupole_coupling_size_MHz": 0.458, "highest_NQR_line_MHz": 0.137}, "O2": {"Vzz_1e21_V_per_m2": 1.43, "asymmetry": 0.0, "isotope": "17O", "quadrupole_coupling_size_MHz": 0.883, "highest_NQR_line_MHz": 0.265}, "O3": {"Vzz_1e21_V_per_m2": 1.69, "asymmetry": 0.0, "isotope": "17O", "quadrupole_coupling_size_MHz": 1.05, "highest_NQR_line_MHz": 0.315}, "O4": {"Vzz_1e21_V_per_m2": 1.15, "asymmetry": 0.51, "isotope": "17O", "quadrupole_coupling_size_MHz": 0.713, "highest_NQR_line_MHz": 0.204}, "O5": {"Vzz_1e21_V_per_m2": -1.33, "asymmetry": 0.26, "isotope": "17O", "quadrupole_coupling_size_MHz": 0.824, "highest_NQR_line_MHz": 0.244}}}, "structure": {"cell": {"a": 7.245, "c": 26.159}, "sites": [["Ba", "3a", 0, 0, 0], ["Ca", "18h", 0.1528, 0.8472, 0.4373], ["V", "6c", 0, 0, 0.1353], ["V", "6c", 0, 0, 0.3173], ["O", "3b", 0, 0, 0.5], ["O", "6c", 0, 0, 0.2009], ["O", "6c", 0, 0, 0.3842], ["O", "18h", 0.1256, 0.8744, 0.7074], ["O", "18h", 0.1287, 0.8713, 0.1159]], "relaxed_in": "r²SCAN", "starting_structure": "a guess, made by putting other elements into another crystal's structure, and relaxing or resizing it with learned potentials"}, "ground_state": {"method": "r²SCAN", "program": "dft", "energy_above_hull_meV_per_atom": 0, "magnetic_order": "none"}, "notes_on_the_results": {"notes": ["By Löwdin's projections, V1's d orbitals hold 3.32 electrons, and dxy + dx²−y² − (dxz + dyz)/2 − dz² is 0.00, with z along the axis of Vzz; V2's d orbitals hold 3.30 electrons, and dxy + dx²−y² − (dxz + dyz)/2 − dz² is +0.03, with z along the axis of Vzz. These counts move charge from anions to cations, so they compare only between sites with like neighbours, and to about 0.03 electron. A positive imbalance makes Vzz more positive, but uneven p orbitals, which aren't counted, often outweigh it."]}, "run_times": {"this_property": ["r²SCAN single point with electric field gradients (28 atoms, 108 k-points): 23 s on 4 vCPUs (AMD EPYC).", "r²SCAN single point (28 atoms, 108 k-points): 33 s on 4 vCPUs (AMD EPYC).", "Together these used 3.7 vCPU-minutes."]}}